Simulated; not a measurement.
{"formula": "ZnInGaTeSe3", "space_group": "P1", "property": "surface energy and band edges", "of": {"face": "(0 1 -1)", "terminations": ["Se, with Zn at 0.49 Å beneath it as cut", "Se, with In at 0.66 Å, Se at 1.32 Å and Ga at 1.96 Å beneath it as cut"]}, "method": {"name": "r²SCAN+rVV10 on a slab", "program": "dft"}, "notes": ["The cut breaks 2.7 In–Se (2.60 Å) and 2.7 Zn–Se (2.46 Å) bonds per nm², for the two new faces together.", "The slab's two sides differ, so its energy and stress are their means, and any pair of numbers is in the order of the terminations.", "The slab is bare and stoichiometric. A learned potential (PET-OMat) chose its cut.", "The values leave out spin–orbit coupling.", "The remaining notes are on the crystal's structure and ground state.", "The gap in r²SCAN+rVV10 is typically 20 to 30% too narrow, by our tests.", "With spin–orbit coupling a gap in r²SCAN+rVV10 is usually too narrow, so it needn't be nearer the real one than the gap without."], "caution": "Some of these results are doubtful; see the notes after them.", "values": {"mean_surface_energy_J_per_m2": null, "ionisation_energy_eV": null, "electron_affinity_eV": null}, "structure": {"cell": {"a": 5.819, "b": 5.825, "c": 6.868, "alpha": 113.88, "beta": 113.79, "gamma": 91.3}, "sites": [["Zn", "1a", 0, 0, 0], ["In", "1a", 0.4861, 0.5177, 0.003], ["Ga", "1a", 0.2584, 0.7762, 0.5141], ["Te", "1a", 0.881, 0.3746, 0.2923], ["Se", "1a", 0.0983, 0.119, 0.7326], ["Se", "1a", 0.3785, 0.9175, 0.2747], ["Se", "1a", 0.6224, 0.6359, 0.7317]], "relaxed_in": "r²SCAN+rVV10", "starting_structure": "a calculated one from the Open Quantum Materials Database", "slab": {"atoms": 28, "thickness_A": 20.6, "surface_cell": {"a": 5.82, "b": 6.98, "gamma": 65.4}}}, "ground_state": {"method": "r²SCAN+rVV10", "program": "dft", "energy_above_hull_meV_per_atom": 19, "magnetic_order": "none"}, "notes_on_the_results": {"notes": ["As cut, the slab has an electric field inside, from a polar cut or from charge that passes between its sides, and it wasn't relaxed. Another termination of this face needn't have one. Such a field tilts a slab's levels, and makes its energy depend on its thickness. So its figures are unreliable, and none is given as a value."], "on_the_method": {"known_error": "None applies, since it gives no value."}}, "run_times": {"this_property": ["The learned potential PET-OMat, first guess at the structure, which DFT may not use (7 atoms): 8 s on 4 vCPUs (AMD EPYC).", "The learned potential PET-OMat, screening and relaxations of candidate slabs, 6 runs (at most 128 atoms): from 52 s (1 face) to 3.5 min (12 faces) on 16 vCPUs (AMD EPYC), summing to 8.4 min.", "r²SCAN+rVV10 single point, 41 runs: from 20 s (14 atoms, 40 k-points) to 42 min (56 atoms, 50 k-points, cell with vacuum) on 16 vCPUs, summing to 4.6 h.", "r²SCAN+rVV10 single point, 5 runs (7 atoms): from 16 s (54 k-points) to 32 s (60 k-points) on 4 vCPUs, summing to 2.1 min.", "r²SCAN+rVV10 relaxation in a fixed cell, 5 runs (cell with vacuum): from 10 min (42 atoms, 6 k-points, 8 steps) to 3.8 h (56 atoms, 28 k-points, 17 steps) on 16 vCPUs, summing to 5.9 h.", "r²SCAN+rVV10 single point with band energies (56 atoms, 8 k-points, bands at 22 k-points, cell with vacuum): 16 min on 16 vCPUs (Intel Xeon).", "r²SCAN+rVV10 single point with band energies, 2 runs (7 atoms, bands at 1 k-point): 27 s (45 k-points) and 32 s (4×4×4 k-mesh) on 4 vCPUs (Intel Xeon).", "HSE06 single point with band energies (7 atoms, 4×4×4 k-mesh, bands at 1 k-point): 2.2 min on 16 vCPUs (Intel Xeon).", "HSE06 single point (42 atoms, 6 k-points, cell with vacuum): 80 min on 16 vCPUs (Intel Xeon).", "HSE06 single point (42 atoms, 8 k-points, cell with vacuum): 85 min on 32 vCPUs (AMD EPYC).", "Together these used 242 vCPU-hours.", "These runs were for 12 cuts of its faces together."]}}